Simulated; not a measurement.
{"formula": "FeTiO3", "space_group": "P1", "property": "surface energy and band edges", "of": {"face": "(1 0 0)", "terminations": ["O, with Fe at 0.39 Å beneath it as cut", "O, with Fe at 0.34 Å beneath it as cut"]}, "method": {"name": "r²SCAN+U (U = 2.5 eV on Fe and 1.4 eV on Ti) on a slab", "program": "dft"}, "notes": ["The cut breaks 15.9 Fe–O (2.13 to 2.20 Å) and 8.0 Ti–O (2.07 to 2.13 Å) bonds per nm², for the two new faces together.", "The slab's two sides differ, so its energy and stress are their means, and any pair of numbers is in the order of the terminations.", "With a U, the d or f electrons at a face may have several states, and no other was sought.", "The slab is bare and stoichiometric. A learned potential (PET-OMat) chose its cut.", "The remaining notes are on the crystal's structure and ground state.", "The crystal's structure is within 0.1 Å of space group P-1.", "In our tests on oxides, the gap in r²SCAN with a U missed measured ones by 0.5 eV on average, and was about as often too wide as too narrow.", "r²SCAN+U can choose the wrong magnetic order, or give one to a crystal that really has none.", "With a U, an order of the d orbitals can distort a crystal far more than it really does."], "caution": "Some of these results are doubtful; see the notes after them.", "structure": {"cell": {"a": 5.078, "b": 5.108, "c": 5.515, "alpha": 63.23, "beta": 89.99, "gamma": 60.24}, "sites": [["Fe", "1a", 0, 0, 0], ["Fe", "1a", 0.2948, 0.4211, 0.8707], ["Ti", "1a", 0.5012, 0.002, 0.497], ["Ti", "1a", 0.791, 0.4189, 0.3739], ["O", "1a", 0.0817, 0.2237, 0.1917], ["O", "1a", 0.2027, 0.1983, 0.6662], ["O", "1a", 0.426, 0.4856, 0.2057], ["O", "1a", 0.585, 0.5438, 0.6675], ["O", "1a", 0.6947, 0.8758, 0.2057], ["O", "1a", 0.8633, 0.9314, 0.6752]], "relaxed_in": "r²SCAN+U (U = 2.5 eV on Fe and 1.4 eV on Ti)", "starting_structure": "a measured one from the Crystallography Open Database", "slab": {"atoms": 100, "thickness_A": 21.1, "surface_cell": {"a": 5.52, "b": 9.17, "gamma": 84.3}}}, "values": {"mean_surface_energy_J_per_m2": null, "ionisation_energy_eV": null, "electron_affinity_eV": null}, "ground_state": {"method": "r²SCAN+U", "program": "dft", "energy_above_hull_meV_per_atom": 0, "magnetic_order": "antiferromagnetic"}, "notes_on_the_results": {"notes": ["Those differ slightly, which adds to the error of any difference between the runs, and can by itself fail a check.", "As cut, the slab has an electric field inside, from a polar cut or from charge that passes between its sides, and it wasn't relaxed. Another termination of this face needn't have one. Such a field tilts a slab's levels, and makes its energy depend on its thickness. So its figures are unreliable, and none is given as a value.", "The remaining notes are on the crystal's structure and ground state.", "The crystal's relaxation began in space group R-3 with 10 atoms in the primitive cell, and didn't keep that symmetry."], "on_the_method": {"known_error": "None applies, since it gives no value."}}, "run_times": {"this_property": ["The learned potential PET-OMat, first guess at the structure, which DFT may not use (20 atoms): 10 s on 4 vCPUs (Intel Xeon).", "The learned potential PET-OMat, screening and relaxations of candidate slabs, 6 runs: from 68 s (at most 96 atoms, 1 face) to 7.4 min (at most 200 atoms, 8 faces) on 16 vCPUs, summing to 16 min.", "r²SCAN+U single point, 9 runs (spin-polarised): from 12 s (20 atoms, 48 k-points) to 5.4 min (100 atoms, 12 k-points, cell with vacuum) on 16 vCPUs (AMD EPYC), summing to 12 min.", "r²SCAN+U relaxation in a fixed cell, 3 runs (spin-polarised, 6 steps): from 64 s (20 atoms, 72 k-points) to 7.3 min (100 atoms, 8 k-points, cell with vacuum) on 16 vCPUs (AMD EPYC), summing to 11 min.", "r²SCAN+U single point with band energies (100 atoms, 12 k-points, bands at 29 k-points, spin-polarised, cell with vacuum): 6.2 min on 16 vCPUs (AMD EPYC).", "r²SCAN+U single point with band energies (20 atoms, 32 k-points, bands at 1 k-point, spin-polarised): 26 s on 4 vCPUs (AMD EPYC).", "HSE06 single point with band energies (20 atoms, 32 k-points, bands at 1 k-point, spin-polarised): 55 s on 16 vCPUs (AMD EPYC).", "HSE06 single point, unfinished (60 atoms, 6 k-points, spin-polarised, cell with vacuum): 20 h on 16 vCPUs (AMD EPYC).", "r²SCAN+U single point, with its SCF unconverged, 2 runs (spin-polarised, cell with vacuum): 14 min (60 atoms, 16 k-points) and 67 min (100 atoms, 12 k-points) on 16 vCPUs (AMD EPYC).", "r²SCAN+U single point, with its SCF unconverged, 2 runs (120 atoms, spin-polarised, cell with vacuum): 33 min (8 k-points) and 44 min (9 k-points) on 32 vCPUs (AMD EPYC).", "r²SCAN+U single point, 4 runs (spin-polarised, cell with vacuum): from 38 min (100 atoms, 12 k-points) to 3.9 h (60 atoms, 16 k-points) on 32 vCPUs, summing to 6.3 h.", "Together these used 597 vCPU-hours.", "These runs were for 5 cuts of its faces together."]}}